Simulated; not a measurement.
{"formula": "FeRh2Ir2", "space_group": "Immm", "property": "altermagnetism and spin splitting", "method": {"name": "r²SCAN", "program": "dft", "known_error": "Its classing of a given order agreed with a second analysis for all 137 antiferromagnets in our tests, so it is as sure as the calculated order and structure."}, "notes": ["In the calculated order, spins are opposed in all of the Fe–Fe pairs at 2.71 Å and in none at 3.73 Å. The real crystal's pattern can be another.", "The values leave out spin–orbit coupling.", "The remaining notes are on the crystal's structure and ground state.", "r²SCAN puts the magnetic metals Cr, Fe and Co too low in energy beside many of their compounds, so one that has been made can seem unstable, most of all where that element is among its competing phases.", "A non-collinear magnetic order, of which none was calculated, may be lower.", "r²SCAN can give a metal moments that are too large, or that the real one lacks, and can choose the wrong order."], "structure": {"cell": {"a": 2.71, "b": 3.728, "c": 13.499}, "sites": [["Fe", "2a", 0, 0, 0], ["Rh", "4i", 0, 0, 0.1992], ["Ir", "4i", 0, 0, 0.4031]], "relaxed_in": "r²SCAN", "starting_structure": "a calculated one from the Alexandria database"}, "values": {"is_altermagnet": false, "largest_spin_moment_within_a_sphere_μB": 3.09}, "ground_state": {"method": "r²SCAN", "program": "dft", "energy_above_hull_meV_per_atom": 55, "magnetic_order": "antiferromagnetic"}, "notes_on_the_results": {"notes": ["It isn't an altermagnet, since a translation takes one spin's atoms to the other's, which makes the two spins' bands the same at every k-point. None of the orders that were searched is one."]}}